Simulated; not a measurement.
{"material": "Fm-3m LaSe(100) on I4₁/amd YSi₂(001)", "family": "joints between two conductors", "design": {"substrate": "YSi2", "film": "LaSe", "fit": 1}, "method": "One abrupt interface between two stoichiometric slabs in vacuum, at 0 K, with the film strained to the substrate. Indices are on the axes of each space group's standard setting. Each crystal was relaxed beforehand in r²SCAN+rVV10 in VASP. The learned potential PET-MAD ranked its faces and endings, and with D3 chose the arrangement, and but for magnetic metals and some other magnets set the film's thinning and inner displacements and each slab's far face, which DFT holds as they are. r²SCAN+rVV10 in our DFT code (PAW, 480 eV, dipole correction) relaxed up to 6 Å on each side of the interface, and the same atoms of each slab alone, for up to three pairs of endings. The values are those of the pair with the highest work of separation less the cost of its two cuts, which is the potential's less what the bare slabs gain in DFT.", "check_against_measurements": {"summary": "The works were compared with published values for 30 pairs. The 6 pairs of solid elements, whose values rest on estimated surface energies, were 0.27 J/m² off (root mean square), but the 24 of a metal on a carbide, nitride or boride, mostly measured as liquid drops and then raised by 28% (the median by which the solid metals' calculated surface energies exceed their liquids' measured surface tensions), were 1.3 J/m² too high on average, and their differences hardly beat predicting none (1.15 against 1.26 J/m²). The work functions of 41 faces, nearly all of elements, were 0.31 eV off, and 0.11 eV too low on average. Works between other compounds, and the distance, are unchecked. About a fifth of the library was added after this comparison: most of its magnets, ordered alloys and semimetals, every crystal of over 24 atoms, and those with Pr, Nd or a noble gas.", "properties": {"work of separation": {"bar": "missed, with an error in a change of 1.18 J/m², against a bar of 0.45 and 1.44 for predicting no change", "least_change_taken_as_resolved": "1.45 J/m²"}, "contact potential": {"bar": "missed, with an error in a change of 0.41 eV, against a bar of 0.30 and 0.82 for predicting no change", "least_change_taken_as_resolved": "0.45 eV"}}}, "warnings": ["Nothing tests how far the two crystals would react in time, or whether this interface could be grown. Other faces, endings or oxygen contents can give very different values."], "substrate": {"formula": "YSi2", "space_group": "I4_1/amd", "lattice_lengths_A": [3.953, 3.953, 14.593], "face": "(001)", "cells_in_the_ending": 1, "outer_planes_before_relaxing": "Si, Y at 1.2 Å, Si at 2.4 Å", "on_the_relaxed_bare_face": "each element's outermost atom lies at a depth of 0.0 Å for Si and 1.1 Å for Y", "bare_work_function_eV": 4.53}, "film": {"formula": "LaSe", "space_group": "Fm-3m", "lattice_lengths_A": [6.083, 6.083, 6.083], "face": "(100)", "cells_in_the_ending": 1, "outer_planes_before_relaxing": "LaSe, LaSe at 3.0 Å", "on_the_relaxed_bare_face": "each element's outermost atom lies at a depth of 0.0 Å for Se and 0.3 Å for La", "note": "The lattice lengths are the unstrained crystal's, and the bare levels the strained film's.", "bare_work_function_eV": 2.3}, "fit": "4 cells of LaSe(100) on 5 of YSi₂(001), with [01-1] along [2-10], in 78.1 Å² and 92 atoms; the film is strained by +2.7% and +2.7% in the plane and −0.8% along its normal", "values": {"work_of_separation_J_per_m2": 1.35, "shortest_distance_across_A": 2.86, "contact_potential_eV": -2.23}, "standard_errors": {}, "definitions": {"work_of_separation_J_per_m2": "The energy to part the interface into two relaxed slabs, with the film still strained.", "shortest_distance_across_A": "The shortest distance between an atom of the substrate and one of the film.", "contact_potential_eV": "The film's work function less the substrate's, on the bare faces that join."}, "search": ["the learned potential PET-MAD, with D3's dispersion, relaxed 32 placings, and has a work of separation of 1.34 J/m² for this one", "YSi₂ ends, before relaxing and in one cell of its face, in Si, Y at 1.2 Å, Si at 2.4 Å", "LaSe ends, before relaxing and in one cell of its face, in LaSe, LaSe at 3.0 Å"], "other_endings": [], "bonding": "shortest distance across 2.86 Å (La–Si, the film's atom first); contacts within 1.17 times their covalent radii and 0.7 Å of both atoms' shortest: La–Si 11.5 per nm² at 2.86–3.41 Å, La–Y 1.3 per nm² at 3.49 Å", "structure": {"cell_A": [[3.953, 7.905, 0.0], [-7.905, 3.953, 0.0], [0.0, 0.0, 38.4]], "symbols": "Si Y Si Si Y Si Si Y Si Si Y Si Si Y Si Si Y Si Si Y Si Si Y Si Si Y Si Si Y Si Si Y Si Si Y Si Si Y Si Si Y Si Si Y Si Si Y Si Si Y Si Si Y Si Si Y Si Si Y Si La Se La Se La Se La Se La Se La Se La Se La Se La Se La Se La Se La Se La Se La Se La Se La Se", "substrate_atoms": 60, "positions_from_the_learned_potential_A": [[-1.97, 3.95, 6.77], [-3.95, 5.93, 7.87], [-1.97, 3.95, 9.06], [-1.97, 5.93, 10.31], [-3.95, 3.95, 11.5], [-1.98, 5.93, 12.62], [-3.95, 5.93, 13.87], [-1.98, 3.95, 15.0], [-3.95, 5.88, 16.19], [-3.99, 3.91, 17.43], [-1.99, 5.95, 18.55], [0.05, 7.96, 19.76], [-1.97, 7.9, 6.77], [-3.95, 9.88, 7.87], [-1.97, 7.9, 9.06], [-1.97, 9.88, 10.31], [-3.95, 7.9, 11.5], [-1.98, 9.88, 12.62], [-3.95, 9.88, 13.87], [-1.99, 7.9, 15.0], [-3.95, 9.93, 16.19], [-3.96, 7.9, 17.31], [-2.02, 9.88, 18.56], [-3.9, 3.89, 19.76], [-5.93, 3.95, 6.77], [0.0, 1.97, 7.87], [-5.93, 3.95, 9.06], [-5.93, 5.93, 10.31], [-3.95, 11.86, 11.5], [-5.93, 5.93, 12.62], [0.0, 1.98, 13.87], [-5.93, 3.95, 15.0], [0.04, 2.0, 16.18], [0.01, 0.04, 17.44], [-5.9, 5.93, 18.55], [-3.96, 7.9, 19.55], [-5.93, 7.9, 6.77], [0.0, 5.93, 7.87], [-5.93, 7.9, 9.06], [1.98, 5.93, 10.31], [-0.0, 3.95, 11.5], [1.98, 5.93, 12.62], [0.0, 5.93, 13.87], [-5.92, 7.91, 15.0], [0.0, 5.93, 16.18], [-0.01, 3.98, 17.44], [1.98, 5.9, 18.55], [-0.06, 0.06, 19.76], [1.98, 7.9, 6.77], [0.0, 9.88, 7.87], [1.98, 7.9, 9.06], [-1.97, 1.97, 10.31], [-0.0, 7.9, 11.5], [-1.98, 1.98, 12.62], [-3.95, 1.98, 13.87], [1.98, 7.91, 15.0], [-0.03, 9.85, 16.18], [-0.01, 7.88, 17.44], [-1.98, 1.98, 18.35], [-0.07, 3.9, 19.76], [0.97, 2.97, 31.36], [-1.99, 1.98, 31.63], [-1.99, 1.98, 28.52], [0.97, 2.97, 28.48], [0.96, 2.97, 25.53], [-1.99, 1.98, 25.35], [-2.0, 1.98, 21.82], [1.01, 2.91, 22.58], [2.95, 6.92, 31.36], [-0.01, 5.94, 31.63], [-0.02, 5.94, 28.52], [2.95, 6.92, 28.48], [2.94, 6.94, 25.53], [-0.02, 5.93, 25.39], [-0.02, 5.93, 22.12], [2.89, 6.88, 22.58], [-2.98, 4.95, 31.36], [-5.94, 3.96, 31.63], [-5.94, 3.96, 28.52], [-2.98, 4.95, 28.48], [-2.97, 4.93, 25.53], [-5.95, 3.96, 25.39], [-5.94, 3.96, 22.13], [-2.92, 4.99, 22.58], [-1.0, 8.9, 31.36], [-3.97, 7.91, 31.63], [-3.97, 7.91, 28.52], [-1.0, 8.9, 28.48], [-0.99, 8.91, 25.53], [-3.97, 7.91, 25.47], [-3.97, 7.91, 22.4], [-1.05, 8.95, 22.58]], "relaxed_positions_A": [[-1.97, 3.95, 6.77], [-3.95, 5.93, 7.87], [-1.97, 3.95, 9.06], [-1.97, 5.93, 10.31], [-3.95, 3.95, 11.5], [-1.98, 5.93, 12.62], [-3.95, 5.93, 13.87], [-1.99, 3.95, 15.04], [-3.96, 5.89, 16.2], [-3.98, 3.92, 17.43], [-2.01, 5.94, 18.48], [0.08, 7.94, 19.75], [-1.97, 7.9, 6.77], [-3.95, 9.88, 7.87], [-1.97, 7.9, 9.06], [-1.97, 9.88, 10.31], [-3.95, 7.9, 11.5], [-1.98, 9.88, 12.62], [-3.95, 9.88, 13.87], [-1.99, 7.9, 15.02], [-3.95, 9.92, 16.2], [-3.96, 7.91, 17.32], [-2.01, 9.87, 18.5], [-3.93, 3.86, 19.73], [-5.93, 3.95, 6.77], [0.0, 1.97, 7.87], [-5.93, 3.95, 9.06], [-5.93, 5.93, 10.31], [-3.95, 11.86, 11.5], [-5.93, 5.93, 12.62], [0.0, 1.98, 13.87], [-5.93, 3.95, 15.02], [0.03, 2.01, 16.18], [0.02, 0.04, 17.43], [-5.91, 5.94, 18.49], [-3.96, 7.9, 19.56], [-5.93, 7.9, 6.77], [0.0, 5.93, 7.87], [-5.93, 7.9, 9.06], [1.98, 5.93, 10.31], [0.0, 3.95, 11.5], [1.98, 5.93, 12.62], [0.0, 5.93, 13.87], [-5.92, 7.91, 15.02], [-0.0, 5.93, 16.2], [0.0, 3.97, 17.44], [2.0, 5.92, 18.49], [-0.03, 0.09, 19.73], [1.98, 7.9, 6.77], [0.0, 9.88, 7.87], [1.98, 7.9, 9.06], [-1.97, 1.97, 10.31], [0.0, 7.9, 11.5], [-1.98, 1.98, 12.62], [-3.95, 1.98, 13.87], [1.98, 7.91, 15.04], [-0.04, 9.85, 16.18], [-0.01, 7.88, 17.44], [-1.98, 1.98, 18.31], [-0.09, 3.92, 19.75], [0.97, 2.97, 31.37], [-1.99, 1.98, 31.64], [-1.99, 1.98, 28.53], [0.98, 2.97, 28.49], [0.95, 2.96, 25.54], [-1.99, 1.98, 25.32], [-1.99, 1.98, 21.79], [1.02, 2.91, 22.58], [2.95, 6.92, 31.37], [-0.01, 5.93, 31.64], [-0.01, 5.93, 28.53], [2.95, 6.92, 28.49], [2.94, 6.94, 25.54], [-0.01, 5.93, 25.37], [-0.01, 5.93, 22.12], [2.89, 6.87, 22.58], [-2.98, 4.95, 31.37], [-5.94, 3.96, 31.64], [-5.94, 3.96, 28.53], [-2.98, 4.94, 28.49], [-2.97, 4.92, 25.54], [-5.94, 3.96, 25.37], [-5.94, 3.96, 22.09], [-2.91, 5.0, 22.58], [-1.0, 8.9, 31.37], [-3.96, 7.91, 31.64], [-3.97, 7.91, 28.53], [-1.0, 8.9, 28.49], [-0.98, 8.91, 25.54], [-3.97, 7.91, 25.46], [-3.97, 7.91, 22.42], [-1.05, 8.95, 22.57]], "largest_force_eV_per_A": 0.028}, "run_times": ["structure search with the learned potential PET-MAD and D3 (92 atoms): 106 s on 16 vCPUs (AMD EPYC).", "r²SCAN+rVV10 relaxation of a slab in our DFT code, 3 runs (32 to 92 atoms): 23 to 182 s each on 16 vCPUs (AMD EPYC).", "r²SCAN+rVV10 single point of a slab in our DFT code, 3 runs (32 to 92 atoms): 45 to 190 s each on 16 vCPUs (AMD EPYC)."]}